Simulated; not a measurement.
{"formula": "Ni5RhPt4", "space_group": "P4/mmm", "property": "Bader charges", "method": {"name": "r²SCAN, with Bader's analysis of the density", "program": "our DFT code", "known_error": "In our tests on over 100 crystals, our DFT code's and VASP's mean charges of an element differed by 0.01 e in the median, and by about 0.3 e at most, in perchlorates, where our DFT code's match a calculation with all the electrons."}, "notes": ["Sites are numbered by element in the order of the structure's list, and are given only where an element's atoms differ by 0.05 e or more.", "A Bader charge is not an oxidation state: in a salt it's usually smaller, and in an alloy it also counts how the atoms share the space.", "Our own script averages the atoms' charges, and gives any maximum of the density on a bond between two like atoms of a non-metal or metalloid to those atoms.", "Electrons between the atoms, as in an electride, count as an atom's unless the density has a maximum there.", "The values leave out spin–orbit coupling.", "The remaining notes are on the crystal's structure and ground state.", "The magnetic orders were compared without spin–orbit coupling, which is strong on Rh, and can change which is lowest.", "r²SCAN can give a metal moments that are too large, or that the real one lacks, and can choose the wrong order."], "values": {"mean_charges_e": {"Ni": 0.38, "Rh": -0.2, "Pt": -0.43}, "charges_of_unlike_sites_e": {"Ni1": 0.42, "Ni2": 0.45, "Ni3": 0.31}, "mean_basin_volumes_Å3": {"Ni": 10.0, "Rh": 14.7, "Pt": 16.3}}, "structure": {"cell": {"a": 2.694, "c": 17.907}, "sites": [["Ni", "1a", 0, 0, 0], ["Ni", "2g", 0, 0, 0.201], ["Ni", "2g", 0, 0, 0.4029], ["Rh", "1d", 0.5, 0.5, 0.5], ["Pt", "2h", 0.5, 0.5, 0.1008], ["Pt", "2h", 0.5, 0.5, 0.3009]], "relaxed_in": "r²SCAN", "starting_structure": "a calculated one from the Alexandria database"}, "ground_state": {"method": "r²SCAN", "program": "our DFT code", "energy_above_hull_meV_per_atom": 14, "magnetic_order": "ferromagnetic"}, "run_times": {"this_property": ["Our DFT code, r²SCAN single point with Bader charges (10 atoms, 676 k-points, spin-polarised): 1.9 min on 4 vCPUs (AMD EPYC)."]}}